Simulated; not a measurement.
{"formula": "Gd4B2N5", "space_group": "C2/m", "property": "magnetic ground state among collinear orders", "method": {"name": "r²SCAN", "program": "dft", "known_error": "On compounds whose moments are Gd's in our tests, it told rightly whether a magnet has a net moment or is an antiferromagnet in 74 of 88, and gave a net moment to 14 of the 68 antiferromagnets. Its competing phases and elements may have used any of our builds. Put on one zero, their energies agreed within 0.13 meV per atom in nine of ten, but about one magnetic run in fifty ended in another state."}, "notes": ["The moments are spins alone, and a site's is that within a sphere whose radius is about 0.4 of its atom's shortest bond.", "A label such as Gd1 counts that element's sites, in the structure's order.", "r²SCAN can choose the wrong magnetic order in a metal."], "caution": "Some of these results are doubtful; see the notes after them.", "values": {"magnetic_order": "antiferromagnetic", "kind_of_order_is_decided_in_this_method": false, "net_moment_μB_per_formula_unit": 0.0, "site_moments_μB": {"Gd1": [6.88, -6.88], "Gd2": [6.86, -6.86]}, "list_of_orders": [{"order": "the ground state's order (spins opposed in none of the Gd1–Gd2 pairs at 3.53 Å, all of the Gd2–Gd2 pairs at 3.56 Å, all at 3.64 Å, all at 4.96 Å, all of the Gd1–Gd2 pairs at 5.06 Å, none at 5.10 Å and all of the Gd1–Gd1 pairs at 5.11 Å)", "energy_meV_per_magnetic_atom": -6.1}, {"order": "spins opposed in none of the Gd1–Gd2 pairs at 3.53 Å, all of the Gd2–Gd2 pairs at 3.56 Å, none at 3.64 Å, all at 4.96 Å, all of the Gd1–Gd2 pairs at 5.06 Å, all at 5.10 Å and all of the Gd1–Gd1 pairs at 5.11 Å", "energy_meV_per_magnetic_atom": -5.7}, {"order": "spins opposed in none of the Gd1–Gd2 pairs at 3.53 Å, none of the Gd2–Gd2 pairs at 3.56 Å, all at 3.64 Å, none at 4.96 Å, all of the Gd1–Gd2 pairs at 5.06 Å, all at 5.10 Å and none of the Gd1–Gd1 pairs at 5.11 Å", "energy_meV_per_magnetic_atom": -4.3}, {"order": "parallel spins", "energy_meV_per_magnetic_atom": 0}]}, "structure": {"cell": {"a": 12.091, "b": 3.457, "c": 8.851, "beta": 129.88}, "sites": [["Gd", "4i", 0.0764, 0, 0.3444], ["Gd", "4i", 0.3144, 0, 0.8884], ["B", "4i", 0.4104, 0, 0.3892], ["N", "2a", 0, 0, 0], ["N", "4i", 0.2945, 0, 0.3996], ["N", "4i", 0.3807, 0, 0.1993]], "relaxed_in": "r²SCAN", "starting_structure": "a calculated one, made by putting other elements into a structure from the Materials Project or the Crystallography Open Database and relaxing it with the learned potential PET-OMat"}, "ground_state": {"method": "r²SCAN", "program": "dft", "energy_above_hull_meV_per_atom": 0}, "notes_on_the_results": {"notes": ["By their coarse meshes of k-points, the list's energies can be several meV off.", "The magnetic order is undecided, since the lowest states are too close to rank with confidence. One of them has a net moment of 14.0 μB per formula unit, and the values are for another. Spins are parallel out to 3.53 Å, and opposed in all of the Gd2–Gd2 pairs at 3.56 Å and in all of the Gd1–Gd2 pairs at 3.59 Å. The spins form (001) layers 1.5 to 2.1 Å apart, two up and two down. The pairs that N bridges at over 140° are Gd–N–Gd at 4.96 Å (180°) and 5.06 Å (170°), all opposed; and Gd–N–Gd at 5.10 Å (169 to 180°), 1/5 opposed.", "This is the lowest state found from 26 collinear starts. The list's distances and energies, per Gd, are from rougher runs with fewer k-points, on the structure relaxed from parallel spins. With the full k-points, and relaxed only where that promised a gain, this state lies 6.7 meV per Gd below parallel spins. Relaxing this order promised next to no gain, so its structure is the one to which the parallel start relaxed. The list leaves out further states, from −3.6 up."]}}